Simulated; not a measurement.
{"formula": "HfTiIr2", "space_group": "Cmcm", "property": "optical response and colour of a metal", "method": {"name": "r²SCAN", "program": "dft", "known_error": "In our tests on 21 metals, its reflectance near 633 nm missed the measured one by 4 percentage points in the median, but by 19 to 28 in copper, TiN and AuAl₂, and in an earlier test by 38 in VN."}, "notes": ["The spectrum is that of independent particles, without local fields or spin–orbit coupling. The free electrons' damping isn't calculated, but taken as 0.1 eV. The transitions between bands are smeared by 0.1 eV, and their lifetimes, which would smooth peaks and dips, are left out.", "A reflectance is a flat surface's at normal incidence, and the colour is that of its mirror reflection in daylight. They and ε are means over polarisations. The film is free-standing and has that mean ε, and the sunlight is AM1.5G. The sphere is far smaller than the wavelength, and a value for a range is a mean over photon energy. The dip is the lowest clear local minimum from 390 to 750 nm, and its place is only rough.", "The lowest plasmon is taken as the first energy at which ε₁ rises through zero with an ε₂ under 2, or under 5 if that zero is sharp. The strongest peak of energy loss can lie far higher. Over 8 eV ε₁ often grazes zero, so the plasmon can be many eV wide, and another zero could have counted. Its energy hasn't been tested against measurement."], "structure": {"cell": {"a": 5.94, "b": 9.691, "c": 4.523}, "sites": [["Hf", "4c", 0, 0.1434, 0.25], ["Ti", "4c", 0, 0.6293, 0.25], ["Ir", "8g", 0.2445, 0.3997, 0.25]], "relaxed_in": "r²SCAN", "starting_structure": "a calculated one from the Alexandria database"}, "values": {"unscreened_plasma_energy_of_free_electrons_eV": 4.37, "least_unscreened_plasma_energy_over_polarisations_eV": 3.83, "polarisation_of_plasmon_and_onset": "along c", "lowest_plasmon_eV": 14.48, "interband_onset_eV": null, "reflectance_percent": {"450 nm": 48, "550 nm": 52, "633 nm": 54, "650 nm": 54}, "permittivity_at_633_nm": {"ε1": 4.0, "ε2": 23}, "dip_in_reflectance": {"wavelength_nm": 390, "reflectance_percent": 47}, "interband_ε2": {"0.5 eV": 40, "0.75 eV": 27, "1 eV": 28, "1.25 eV": 29, "1.5 eV": 30, "2 eV": 23, "3 eV": 18, "5 eV": 13}, "colour_CIELAB": {"L*": 77, "a*": 0, "b*": 4, "C*": 4}, "sunlight_absorbed_by_an_opaque_piece_percent": 43, "daylight_through_a_10_nm_film_percent": 21, "width_of_hyperbolic_range_eV": 0.0, "absorption_of_a_small_sphere_in_water_um2_per_um3": {"400 to 700 nm": 12, "700 to 1350 nm": 4.5}, "mean_interband_ε2_from_800_to_2500_nm": 30}, "ground_state": {"method": "r²SCAN", "program": "dft", "energy_above_hull_meV_per_atom": 87, "magnetic_order": "none"}, "notes_on_the_results": {"notes": ["The free electrons' plasma energy is 4.37 eV (4.2 along a, 3.8 along b and 5.0 along c). The plasmon is given for light polarised along c, where the crystal conducts best. That polarisation's ε₁ first rises through zero at 1.87 eV, but with an ε₂ of 21 that is too damped to count as a plasmon. The lowest zero that is sharp, or has little loss, is the plasmon at 14.48 eV.", "For light polarised along c, the ε₂ of the transitions between bands is already over 1 at 0.3 eV, the lowest energy that is looked at, so no onset is given. A clear window, in which it stays under 1 just above the plasmon, is looked for only where the plasmon lies under 5 eV.", "At 633 nm, depending on the polarisation, it reflects 55% along a, 52% along b and 54% along c, a contrast of 3 points.", "The absorption of a small sphere of it in water has no strong, clear peak between 0.5 and 5 eV, but rises to 40 μm² per μm³ by 5 eV. The sphere's plasmon needs ε₁ near −3.5 and a small ε₂.", "From 3.49 eV to 4.80 eV, ε₁ is negative for one polarisation and positive for another, and that is the widest of several such stretches. But to count as hyperbolic it has to be larger in size than ε₂ in both, and no such range is 0.05 eV wide. Within that stretch it comes nearest at 4.15 eV, where ε is −2.6 + 17i along a, 2.5 + 17i along b and 0.54 + 17i along c."]}, "run_times": {"this_property": ["r²SCAN single point with independent-particle optics (8 atoms, 504 k-points, 252-point k-mesh for the optics, 154 bands, k·p interpolation between the k-points): 61 s on 4 vCPUs (AMD EPYC)."]}}